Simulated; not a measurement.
{"formula": "Mg3NiRh2Sn3", "space_group": "P-62m", "property": "band gap", "method": {"name": "HSE06, without phonons or spin–orbit coupling", "program": "dft", "known_error": "In our tests HSE06 closed several narrow gaps, of up to 0.3 eV, and an optical one of 0.75 eV. A zero can also be false where the real crystal has a lower symmetry."}, "structure": {"cell": {"a": 7.422, "c": 3.311}, "sites": [["Mg", "3f", 0.3895, 0, 0], ["Ni", "1a", 0, 0, 0], ["Rh", "2d", "1/3", "2/3", 0.5], ["Sn", "3g", 0.7249, 0, 0.5]], "relaxed_in": "r²SCAN", "starting_structure": "a calculated one from the Alexandria database"}, "values": {"band_gap_eV": 0.0, "band_gap_with_spin_orbit_eV": null}, "ground_state": {"method": "r²SCAN", "program": "dft", "energy_above_hull_meV_per_atom": 46, "band_gap_eV": 0.0, "band_gap_with_spin_orbit_eV": 0.0, "magnetic_order": "none"}, "notes_on_the_results": {"notes": ["HSE06 with spin–orbit coupling wasn't run, since so plain a metal would have no gap with it either."]}, "run_times": {"this_property": ["HSE06 single point with band energies (9 atoms, 128 k-points, bands at 6 k-points): 54 s on 16 vCPUs (AMD EPYC)."]}}